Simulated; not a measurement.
{"formula": "UB4", "space_group": "P4/mbm", "property": "orbital make-up of the electronic states", "method": {"name": "r²SCAN, with Löwdin's projections of the states", "program": "our DFT code", "known_error": "In our tests on 61 crystals, our DFT code and VASP agreed within 0.05 eV on a centre and 1 point on a share nine times in ten, but another choice of orbitals often changes a share by 10 to 60% of itself, and typically moves a centre by 0.1 eV, or by 0.3 for an early metal's d and 0.7 for a metal's p."}, "notes": ["Our DFT code projects the states on free atoms' orbitals, made orthogonal by Löwdin's method, and our own script averages over energy, so counts and shares are approximate.", "A shell's centre is the mean energy of the middle 80% of its filled states, over all its element's atoms, and its marks are the means around their 10% and 90% points. Its count includes its share of the bonds, so a formally empty shell has one too.", "Energies are from the Fermi level, and states are counted down to −12 eV, or −17 for U 6d and B 2p. A shell may have gaps between its marks, so its centre is a mean and needn't be a level. Weight in a distant band can pull a mark far out, and the centre too.", "In reality the 5f states of U are much changed by spin–orbit coupling and by correlation, which are left out, so their figures are only a rough guide.", "Densities of states are of both spins, and are converged to about 5%, except beside narrow peaks and in dips. Those at the Fermi level are averaged over about 0.1 eV, so beside a steep edge they take in its tail.", "The rest of the states lies in shells that aren't named, such as most elements' outer s, or in no orbital, as between the atoms. Most metals' empty p shells aren't projected on, so their neighbours' counts and shares take in part of that weight.", "The d shell of U is wide enough to take in part of the neighbours' states, so its weight in the filled states and at the Fermi level can be too high.", "The remaining notes are on the crystal's structure and ground state.", "A partly filled 5f shell has several states in r²SCAN, and a calculation can end in one that is up to 0.1 eV per atom above the lowest, with another gap and another ranking of the magnetic orders. In our tests, r²SCAN's volumes for metals with moments on uranium ran from 4% too small to 7% too large.", "DFT can miss strong correlation in the 5f bands of uranium, so the real states at the Fermi level may be quite different.", "r²SCAN can give a metal moments that are too large, or that the real one lacks, and can choose the wrong order."], "caution": "The crystal's structure or ground state is in some doubt; see the notes after the results.", "values": {"filled_shells": {"U 6d": {"electrons_per_atom": 2.3, "centre_eV": -4.52, "lower_mark_eV": -10.2, "upper_mark_eV": -1.0}, "U 5f": {"electrons_per_atom": 3.0, "centre_eV": -0.82, "lower_mark_eV": -3.5, "upper_mark_eV": -0.2}, "B 2p": {"electrons_per_atom": 2.3, "centre_eV": -5.25, "lower_mark_eV": -10.9, "upper_mark_eV": -1.9}}, "states_at_the_fermi_level_per_eV_per_atom": 0.11, "mean_states_per_eV_per_atom_in_ranges_from_the_fermi_level": {"−1.5 to 0 eV": 0.44, "−0.3 to 0 eV": 0.51, "0 to 0.3 eV": 0.18, "0 to 1.5 eV": 0.7}, "shares_at_the_fermi_level_percent": {"U 5f": 85, "B 2p": 9, "U 6d": 6, "the rest": 1}, "states_at_the_fermi_level_per_eV_per_atom_of_its_element": {"U 6d": 0.034, "U 5f": 0.48, "B 2p": 0.012}}, "structure": {"cell": {"a": 7.096, "c": 4.013}, "sites": [["U", "4g", 0.1887, 0.6887, 0], ["B", "4e", 0, 0, 0.2004], ["B", "4h", 0.4122, 0.9122, 0.5], ["B", "8j", 0.0377, 0.1774, 0.5]], "relaxed_in": "r²SCAN", "starting_structure": "a measured one from the Crystallography Open Database"}, "ground_state": {"method": "r²SCAN", "program": "our DFT code", "energy_above_hull_meV_per_atom": 0, "magnetic_order": "antiferromagnetic"}, "notes_on_the_results": {"notes": ["Within 1.5 eV of the Fermi level the density of states, per eV and atom and averaged over about 0.1 eV, is highest (1.08) at the upper end of that range. Within 1.5 eV of the Fermi level it is lowest (0.100) at +0.05 eV.", "The remaining notes are on the crystal's structure and ground state.", "The ground state's moments on uranium are the spins alone, without the orbital moments that spin–orbit coupling brings. The real moments on uranium, and their order, may be quite different, and in many such metals they vanish.", "In its magnetic order, a distortion strains the crystal by up to 0.2% and shifts atoms by up to 0.01 Å, which is averaged out in the structure that is given.", "Spin–orbit coupling takes the ground state's density of states at the Fermi level from 0.11 to 0.22 per eV per atom."]}, "run_times": {"this_property": ["Our DFT code, r²SCAN single point with density of states (20 atoms, 225 k-points, 1,600-point k-mesh for the density of states, spin-polarised): 4.8 min on 16 vCPUs (AMD EPYC)."]}}